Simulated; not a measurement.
{"material": "amorphous Ca₀.₆Si₀.₄O₁.₂N₀.₁₃ on 4H-SiC", "family": "amorphous insulators on GaN and silicon carbide", "design": {"channel": "4H-SiC", "host": "Ca", "guest": "Si", "share": 0.4, "nitrogen": 0.1}, "what": "one cell of amorphous Ca₀.₆Si₀.₄O₁.₂N₀.₁₃", "formula": "Ca30N6O61Si20", "method": "Quenched from the melt with the learned potential PET-MAD, which also gave the vibrations, and relaxed with its cell in r²SCAN (our DFT code). The gap with vibrations is from one snapshot, so its difference from the gap at rest is noisy. A gap is at Γ. It passes over one filled level for every 20 anions, and up to as many empty ones that are spread over fewer than ten atoms. The optical permittivity is from r²SCAN in VASP.", "check_against_measurements": {"summary": "Barriers for holes were compared with 18 photoemission values from three groups, mostly of simple oxides on GaN. A change of insulator within one group's values was 0.63 eV off, against 1.03 eV for predicting no change, but among the metal oxides alone it was hardly better than predicting no change. Barriers for electrons failed the same check (1.6 eV off, no better than no change), and oxynitrides, the interface's own dipole and the other properties are unchecked.", "properties": {"barrier for holes": {"bar": "missed, with an error in a change of 0.63 eV, where 0.5 was allowed and predicting no change gives 1.03", "least_change_taken_as_resolved": "0.65 eV"}}, "failed": {"barrier for electrons": "an error in a change of 1.63 eV, against a bar of 0.50 and 1.60 for predicting no change"}}, "known_limit": "Against 12 measured cases on GaN and SiC, ten of this method's conduction edges were within about 0.8 eV, as often high as low. MgO's was about 3 eV too low, and that of an oxide of Al and Ti 1.5 eV too high. So a change in the barrier for electrons between insulators was no better than predicting none.", "caveats": ["By our own rule, a cell is partly crystallised if its cations' strongest Bragg peak is over half a perfect crystal's. Glassy ones have 0.15 to 0.4 of it, and some lie between.", "The hybrid's gaps of these glasses can miss those of real films by about 2 eV either way. Silica's is 9.9 eV against a measured 8.9 (Afanas'ev and Stesmans, 2000), and MgO's barriers on GaN are 2.3 eV for holes and 0.1 for electrons, against a measured 1.2 and 2.8 (Supardan and colleagues, 2019)."], "quench_ps": 13.8, "partly_crystallised": false, "density_g_cm3": 2.705, "optical_permittivity_zz": 2.801, "gap_ev": {"r2scan": 3.285, "hse06": 4.123, "dielectric_dependent_pbe0": 5.72, "dielectric_dependent_pbe0_with_vibrations": 6.048}, "cations": {"Ca": {"anions_around": 5.6, "median_bond_angstrom": 2.388}, "Si": {"anions_around": 4.0, "median_bond_angstrom": 1.634}}, "largest_force_left_ev_angstrom": 0.045, "structure_from_learned_potential": {"lattice_angstrom": [[12.129, 0.0, 0.0], [0.0, 12.129, 0.0], [0.0, 0.0, 12.129]], "sites_fractional": [["O", 0.3707, 0.0082, 0.0537], ["O", 0.5399, 0.9919, 0.1732], ["O", 0.7218, 0.7572, 0.2508], ["O", 0.8599, 0.6214, 0.4306], ["N", 0.9172, 0.3943, 0.0264], ["O", 0.4079, 0.0295, 0.596], ["O", 0.6953, 0.9224, 0.4245], ["Si", 0.1617, 0.7568, 0.4796], ["Si", 0.7584, 0.3247, 0.2327], ["Si", 0.8731, 0.1092, 0.2168], ["O", 0.4068, 0.4459, 0.6561], ["N", 0.8514, 0.0714, 0.3433], ["O", 0.3223, 0.5354, 0.2241], ["O", 0.1593, 0.3061, 0.8556], ["Ca", 0.2017, 0.9631, 0.0001], ["O", 0.176, 0.8437, 0.8539], ["Ca", 0.1139, 0.6371, 0.7158], ["Ca", 0.255, 0.4998, 0.5302], ["Si", 0.1326, 0.1717, 0.1587], ["Si", 0.9247, 0.4665, 0.1431], ["O", 0.5286, 0.8708, 0.983], ["Si", 0.1791, 0.7204, 0.9206], ["Si", 0.1354, 0.2286, 0.521], ["Ca", 0.5324, 0.2857, 0.0201], ["Si", 0.37, 0.4792, 0.1148], ["Si", 0.9705, 0.604, 0.5019], ["Ca", 0.976, 0.8412, 0.8756], ["O", 0.2392, 0.6897, 0.5634], ["O", 0.9977, 0.8927, 0.2267], ["Ca", 0.7246, 0.4794, 0.4771], ["Ca", 0.182, 0.6486, 0.1982], ["Ca", 0.8187, 0.9839, 0.7204], ["O", 0.0667, 0.5271, 0.4539], ["O", 0.5414, 0.4313, 0.8947], ["Si", 0.8841, 0.4489, 0.6851], ["Si", 0.807, 0.9922, 0.4487], ["Ca", 0.5454, 0.4037, 0.3137], ["O", 0.7917, 0.2067, 0.1708], ["N", 0.0579, 0.6554, 0.9108], ["O", 0.5892, 0.3732, 0.5653], ["Si", 0.561, 0.5517, 0.9484], ["O", 0.7735, 0.4946, 0.7473], ["Ca", 0.8689, 0.6444, 0.9709], ["N", 0.9931, 0.9093, 0.6932], ["O", 0.176, 0.459, 0.7073], ["Ca", 0.0531, 0.3857, 0.3347], ["O", 0.4095, 0.2372, 0.5906], ["O", 0.1693, 0.173, 0.0256], ["O", 0.0504, 0.5067, 0.1793], ["Si", 0.2357, 0.2058, 0.9086], ["Ca", 0.7945, 0.7038, 0.6679], ["Ca", 0.6992, 0.9283, 0.2313], ["Ca", 0.7653, 0.4109, 0.9126], ["O", 0.7013, 0.2381, 0.9217], ["O", 0.6044, 0.1001, 0.7638], ["O", 0.6673, 0.3816, 0.1555], ["O", 0.6602, 0.6246, 0.5799], ["Ca", 0.4245, 0.1417, 0.7646], ["O", 0.6212, 0.5555, 0.3428], ["O", 0.8175, 0.7576, 0.8382], ["Ca", 0.181, 0.9656, 0.7045], ["Ca", 0.3676, 0.0181, 0.2442], ["O", 0.7758, 0.0414, 0.8914], ["O", 0.2383, 0.0932, 0.8349], ["O", 0.7806, 0.0687, 0.5562], ["O", 0.4773, 0.5642, 0.0607], ["Ca", 0.6476, 0.8087, 0.8514], ["Ca", 0.4028, 0.732, 0.9714], ["O", 0.2762, 0.6507, 0.8548], ["O", 0.8438, 0.0107, 0.1278], ["O", 0.0193, 0.9713, 0.0111], ["O", 0.4075, 0.3991, 0.4427], ["O", 0.136, 0.8955, 0.5149], ["Si", 0.9453, 0.915, 0.1063], ["O", 0.1828, 0.7532, 0.3505], ["Ca", 0.67, 0.5966, 0.1755], ["O", 0.3612, 0.252, 0.9093], ["Si", 0.096, 0.355, 0.7403], ["O", 0.1929, 0.3302, 0.4574], ["O", 0.9164, 0.9127, 0.4743], ["Si", 0.4582, 0.365, 0.5619], ["O", 0.1904, 0.0662, 0.2169], ["O", 0.0308, 0.189, 0.4495], ["O", 0.2306, 0.7578, 0.0436], ["Si", 0.3606, 0.1286, 0.5202], ["O", 0.2243, 0.1245, 0.5346], ["Ca", 0.5868, 0.5168, 0.7006], ["O", 0.5627, 0.0885, 0.9749], ["O", 0.5276, 0.6452, 0.8588], ["Ca", 0.0621, 0.006, 0.358], ["O", 0.8524, 0.5789, 0.151], ["Ca", 0.8843, 0.1948, 0.9916], ["O", 0.9408, 0.5686, 0.6336], ["O", 0.4278, 0.3631, 0.1567], ["N", 0.9693, 0.3897, 0.7768], ["O", 0.1612, 0.2863, 0.2146], ["O", 0.6839, 0.8676, 0.6805], ["O", 0.2834, 0.4688, 0.0152], ["Ca", 0.3128, 0.3097, 0.3119], ["Ca", 0.5995, 0.9933, 0.5904], ["Ca", 0.8983, 0.7221, 0.2591], ["Ca", 0.3333, 0.464, 0.8308], ["O", 0.7138, 0.3082, 0.3565], ["Ca", 0.8411, 0.2281, 0.4809], ["O", 0.106, 0.2566, 0.6487], ["N", 0.0278, 0.73, 0.5295], ["Si", 0.6653, 0.1145, 0.8824], ["O", 0.9961, 0.1522, 0.174], ["O", 0.8571, 0.3816, 0.573], ["Si", 0.0053, 0.8644, 0.5668], ["Si", 0.5017, 0.9855, 0.0445], ["Ca", 0.6641, 0.7169, 0.4221], ["O", 0.8789, 0.3885, 0.2519], ["O", 0.6861, 0.5713, 0.9857], ["Ca", 0.0906, 0.4619, 0.9737], ["O", 0.3876, 0.1364, 0.3899], ["O", 0.8907, 0.8029, 0.0649]]}, "structure_after_r2scan": {"lattice_angstrom": [[12.299, -0.402, 0.266], [-0.402, 12.002, 0.239], [0.266, 0.239, 11.768]], "sites_fractional": [["O", 0.3715, 0.0091, 0.0608], ["O", 0.519, 0.9529, 0.1911], ["O", 0.7173, 0.7617, 0.266], ["O", 0.8879, 0.5932, 0.4123], ["N", 0.9135, 0.4112, 0.0219], ["O", 0.3819, 0.0194, 0.6147], ["O", 0.6857, 0.9155, 0.4368], ["Si", 0.1793, 0.7839, 0.4613], ["Si", 0.76, 0.3111, 0.227], ["Si", 0.876, 0.1066, 0.21], ["O", 0.4161, 0.4458, 0.6522], ["N", 0.8462, 0.07, 0.3442], ["O", 0.3074, 0.54, 0.2332], ["O", 0.165, 0.318, 0.8587], ["Ca", 0.2076, 0.9687, 0.9941], ["O", 0.1825, 0.855, 0.8465], ["Ca", 0.1249, 0.6475, 0.7019], ["Ca", 0.2672, 0.5051, 0.5061], ["Si", 0.1373, 0.1853, 0.1597], ["Si", 0.9162, 0.4768, 0.1437], ["O", 0.5141, 0.8614, 0.9841], ["Si", 0.1747, 0.7281, 0.9118], ["Si", 0.1327, 0.2289, 0.5247], ["Ca", 0.5139, 0.2725, 0.025], ["Si", 0.3631, 0.4809, 0.1274], ["Si", 0.9927, 0.6005, 0.487], ["Ca", 0.9861, 0.8456, 0.8746], ["O", 0.2492, 0.7136, 0.5472], ["O", 0.0053, 0.8936, 0.2279], ["Ca", 0.7371, 0.4748, 0.461], ["Ca", 0.1787, 0.6605, 0.2133], ["Ca", 0.8193, 0.9573, 0.7324], ["O", 0.0959, 0.5397, 0.4356], ["O", 0.5501, 0.4286, 0.9126], ["Si", 0.89, 0.4456, 0.6932], ["Si", 0.8019, 0.9834, 0.4547], ["Ca", 0.5499, 0.3823, 0.3154], ["O", 0.8009, 0.202, 0.159], ["N", 0.0534, 0.6604, 0.898], ["O", 0.587, 0.3651, 0.5546], ["Si", 0.5504, 0.5538, 0.955], ["O", 0.7934, 0.5008, 0.7698], ["Ca", 0.8682, 0.6456, 0.9632], ["N", 0.9968, 0.8921, 0.6842], ["O", 0.1797, 0.4683, 0.6941], ["Ca", 0.0577, 0.3942, 0.3249], ["O", 0.4069, 0.2292, 0.5968], ["O", 0.1754, 0.1724, 0.0264], ["O", 0.0391, 0.5276, 0.1757], ["Si", 0.2375, 0.2147, 0.904], ["Ca", 0.8075, 0.6963, 0.673], ["Ca", 0.6885, 0.9332, 0.2399], ["Ca", 0.7398, 0.4222, 0.9538], ["O", 0.691, 0.2486, 0.9108], ["O", 0.595, 0.089, 0.775], ["O", 0.6707, 0.3666, 0.1486], ["O", 0.6829, 0.6081, 0.5798], ["Ca", 0.422, 0.1341, 0.772], ["O", 0.6136, 0.5466, 0.3472], ["O", 0.8176, 0.7767, 0.8388], ["Ca", 0.1851, 0.975, 0.6908], ["Ca", 0.3436, 0.9805, 0.2656], ["O", 0.7836, 0.0656, 0.8805], ["O", 0.2349, 0.1032, 0.8299], ["O", 0.7817, 0.0553, 0.5677], ["O", 0.4786, 0.5662, 0.0782], ["Ca", 0.6392, 0.7856, 0.8624], ["Ca", 0.3875, 0.716, 0.9797], ["O", 0.2682, 0.6594, 0.8449], ["O", 0.8501, 0.0012, 0.1289], ["O", 0.029, 0.9757, 0.0054], ["O", 0.4043, 0.3859, 0.4375], ["O", 0.1372, 0.9142, 0.497], ["Si", 0.9521, 0.9153, 0.1063], ["O", 0.2304, 0.8037, 0.3331], ["Ca", 0.6586, 0.614, 0.1784], ["O", 0.3642, 0.2589, 0.9056], ["Si", 0.1022, 0.3584, 0.7392], ["O", 0.187, 0.3349, 0.4507], ["O", 0.9068, 0.9019, 0.4732], ["Si", 0.4567, 0.36, 0.5587], ["O", 0.2015, 0.0994, 0.2388], ["O", 0.024, 0.1865, 0.4636], ["O", 0.2192, 0.7567, 0.0408], ["Si", 0.3555, 0.1206, 0.5272], ["O", 0.2206, 0.1291, 0.5306], ["Ca", 0.6064, 0.4858, 0.7027], ["O", 0.5775, 0.0785, 0.9986], ["O", 0.5011, 0.6295, 0.8562], ["Ca", 0.0503, 0.0248, 0.3543], ["O", 0.8346, 0.5772, 0.1516], ["Ca", 0.8916, 0.2346, 0.9352], ["O", 0.9587, 0.5634, 0.6253], ["O", 0.4164, 0.3636, 0.1664], ["N", 0.973, 0.3751, 0.7764], ["O", 0.1612, 0.3094, 0.1984], ["O", 0.6718, 0.8492, 0.6867], ["O", 0.2917, 0.4831, 0.0157], ["Ca", 0.304, 0.2761, 0.3133], ["Ca", 0.5954, 0.9827, 0.6071], ["Ca", 0.8896, 0.723, 0.2603], ["Ca", 0.3353, 0.4835, 0.8212], ["O", 0.7094, 0.2883, 0.3548], ["Ca", 0.8367, 0.2233, 0.4878], ["O", 0.1149, 0.2528, 0.6579], ["N", 0.0422, 0.736, 0.4965], ["Si", 0.6658, 0.1173, 0.8855], ["O", 0.0053, 0.1495, 0.1839], ["O", 0.8438, 0.3784, 0.5865], ["Si", 0.0084, 0.8614, 0.5514], ["Si", 0.4957, 0.9712, 0.0567], ["Ca", 0.6335, 0.711, 0.4368], ["O", 0.8761, 0.3852, 0.2539], ["O", 0.6722, 0.6029, 0.9785], ["Ca", 0.0948, 0.4773, 0.9798], ["O", 0.3936, 0.1192, 0.3953], ["O", 0.9, 0.798, 0.0672]]}, "run_times": ["r²SCAN and HSE06 on the channel's crystal in our DFT code (8 atoms): 8 s on 16 vCPUs (Intel Xeon).", "melt, quench and vibrations of the glass with PET-MAD, 6 runs (117 atoms): 2,469 to 2,604 s each on 4 vCPUs (AMD EPYC).", "r²SCAN relaxation of the glass in our DFT code, 6 runs (117 atoms): 435 to 761 s each on 16 vCPUs (Intel Xeon).", "levels of the glass in our DFT code, once with HSE06 and twice with dielectric-dependent PBE0, 6 runs (117 atoms): 276 to 743 s each on 16 vCPUs (AMD EPYC, Intel Xeon).", "melt and quench of the insulator on the channel with PET-MAD, 10 runs (289 atoms): 979 to 1,492 s each on 16 vCPUs (AMD EPYC, Intel Xeon).", "r²SCAN relaxation of the stack in our DFT code, 10 runs (385 atoms): 269 to 804 s each on 16 vCPUs (AMD EPYC, Intel Xeon)."]}